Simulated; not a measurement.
{"series": "X–H + H′₂ → X–H′ + HH′ (X is the site's own atom), at the dangling bond that H166 leaves in a stack of Si₃N₄ on the polar faces of Al₀.₂₅Ga₀.₇₅N, and in stacks of the same bonding, by the channel's share of Al", "what_changes": "the channel's share of Al", "about": "These values are gathered from the members' own records, and the series may have further members that aren't given here. A pair of members is compared in the methods that have both. The methods disagree on it if two put it in opposite orders, each by more than any stated margin, and it's otherwise too close to tell if one is within that margin. Signs are counted likewise. A percentage is null where the mean size is within the margin. Agreement between methods doesn't show that they're right.", "quantities": [{"quantity": "the barrier from the start, in eV", "methods_and_checks": ["Plane-wave PAW DFT, with waves that fade out about a cutoff of 510 eV and end at 561, the one k-point (¼, ¼, ¼) and 0.01 eV of Gaussian smearing. A learned potential proposed each route, and r²SCAN and HSE06 each relaxed its ends and its elastic band, unless a member's note says otherwise. The other hybrids are single points on HSE06's path, and the other functionals on r²SCAN's. Each member has its own lowest route, so the partner atoms can differ, as well as what the series changes. A route has a start and an end. Each is this route's own local minimum, with the reactants or the products side by side, and their lowest form can lie well under it. Against 10 measured activation energies of H₂'s reaction with dangling bonds and of the H's loss, with zero-point terms, HSE06 was 0.35 eV off on average (16% of their size). That missed our marks, but beat predicting no change between like cases. The others' mean misses were: HISS 0.36 eV (17%), r²SCAN 0.39 eV (18%). At the Si and Ge of a channel, its barriers counted from H₂ in the gas were on average 0.33 eV too low (21%), and its energies to free an H atom 0.48 eV too high (18%). Some of the measured barriers count from H₂ dissolved in the oxide, which could move that first error by 0.1 eV (6%) either way. Those are all in Si, SiGe, SiC or SiO₂, and no other material's, passivant's or step's energy was checked."], "members": [{"member": "0%: a dangling bond on Si, backed by three N, with GaN"}, {"member": "25%: a dangling bond on Si, backed by three N, with Al₀.₂₅Ga₀.₇₅N", "note": "In r²SCAN another route's end, with the products placed otherwise, lies 1.72 eV under this one's, so the barrier from there is that much higher.", "HSE06": 2.3, "HISS": 2.53, "r²SCAN": 2.28, "r²SCAN+rVV10": 2.28, "RPBE": 2.14}]}, {"quantity": "the reverse barrier, in eV", "methods_and_checks": ["Plane-wave PAW DFT, with waves that fade out about a cutoff of 510 eV and end at 561, the one k-point (¼, ¼, ¼) and 0.01 eV of Gaussian smearing. A learned potential proposed each route, and r²SCAN and HSE06 each relaxed its ends and its elastic band, unless a member's note says otherwise. The other hybrids are single points on HSE06's path, and the other functionals on r²SCAN's. Each member has its own lowest route, so the partner atoms can differ, as well as what the series changes. A route has a start and an end. Each is this route's own local minimum, with the reactants or the products side by side, and their lowest form can lie well under it. Against 10 measured activation energies of H₂'s reaction with dangling bonds and of the H's loss, with zero-point terms, HSE06 was 0.35 eV off on average (16% of their size). That missed our marks, but beat predicting no change between like cases. The others' mean misses were: HISS 0.36 eV (17%), r²SCAN 0.39 eV (18%). At the Si and Ge of a channel, its barriers counted from H₂ in the gas were on average 0.33 eV too low (21%), and its energies to free an H atom 0.48 eV too high (18%). Some of the measured barriers count from H₂ dissolved in the oxide, which could move that first error by 0.1 eV (6%) either way. Those are all in Si, SiGe, SiC or SiO₂, and no other material's, passivant's or step's energy was checked."], "members": [{"member": "0%: a dangling bond on Si, backed by three N, with GaN"}, {"member": "25%: a dangling bond on Si, backed by three N, with Al₀.₂₅Ga₀.₇₅N", "note": "In r²SCAN another route's end, with the products placed otherwise, lies 1.72 eV under this one's, so the barrier from there is that much higher.", "HSE06": 0.64, "HISS": 0.77, "r²SCAN": 0.56, "r²SCAN+rVV10": 0.55, "RPBE": 0.5}]}, {"quantity": "the reaction energy, in eV", "methods_and_checks": ["Plane-wave PAW DFT, with waves that fade out about a cutoff of 510 eV and end at 561, the one k-point (¼, ¼, ¼) and 0.01 eV of Gaussian smearing. A learned potential proposed each route, and r²SCAN and HSE06 each relaxed its ends and its elastic band, unless a member's note says otherwise. The other hybrids are single points on HSE06's path, and the other functionals on r²SCAN's. Each member has its own lowest route, so the partner atoms can differ, as well as what the series changes. A route has a start and an end. Each is this route's own local minimum, with the reactants or the products side by side, and their lowest form can lie well under it. Against 10 measured activation energies of H₂'s reaction with dangling bonds and of the H's loss, with zero-point terms, HSE06 was 0.35 eV off on average (16% of their size). That missed our marks, but beat predicting no change between like cases. The others' mean misses were: HISS 0.36 eV (17%), r²SCAN 0.39 eV (18%). At the Si and Ge of a channel, its barriers counted from H₂ in the gas were on average 0.33 eV too low (21%), and its energies to free an H atom 0.48 eV too high (18%). Some of the measured barriers count from H₂ dissolved in the oxide, which could move that first error by 0.1 eV (6%) either way. Those are all in Si, SiGe, SiC or SiO₂, and no other material's, passivant's or step's energy was checked."], "members": [{"member": "0%: a dangling bond on Si, backed by three N, with GaN", "HSE06": 0.0, "HISS": 0.0, "r²SCAN": 0.0, "r²SCAN+rVV10": 0.0, "RPBE": 0.0}, {"member": "25%: a dangling bond on Si, backed by three N, with Al₀.₂₅Ga₀.₇₅N", "note": "In r²SCAN another route's end, with the products placed otherwise, lies 1.72 eV under this one's, so the barrier from there is that much higher.", "HSE06": 1.66, "HISS": 1.77, "r²SCAN": 1.72, "r²SCAN+rVV10": 1.73, "RPBE": 1.65}], "agreement": {"margin": 0.05, "all methods": {"on_each_member's_sign": {"agree": 1, "disagree": 0, "too_close_to_tell": 1}, "on_each_pair's_order": {"agree": 1, "disagree": 0}}, "HISS against HSE06": {"on_each_member's_sign": {"agree": 1, "disagree": 0, "too_close_to_tell": 1}, "on_each_pair's_order": {"agree": 1, "disagree": 0}, "mean_difference": 0.055, "mean_absolute_difference_as_percent_of_the_mean_size": 6.6, "mean_absolute_difference_in_changes_between_members_as_percent_of_their_mean_size": 6.6}, "r²SCAN against HSE06": {"on_each_member's_sign": {"agree": 1, "disagree": 0, "too_close_to_tell": 1}, "on_each_pair's_order": {"agree": 1, "disagree": 0}, "mean_difference": 0.03, "mean_absolute_difference_as_percent_of_the_mean_size": 3.6, "mean_absolute_difference_in_changes_between_members_as_percent_of_their_mean_size": 3.6}, "r²SCAN+rVV10 against HSE06": {"on_each_member's_sign": {"agree": 1, "disagree": 0, "too_close_to_tell": 1}, "on_each_pair's_order": {"agree": 1, "disagree": 0}, "mean_difference": 0.035, "mean_absolute_difference_as_percent_of_the_mean_size": 4.2, "mean_absolute_difference_in_changes_between_members_as_percent_of_their_mean_size": 4.2}, "RPBE against HSE06": {"on_each_member's_sign": {"agree": 1, "disagree": 0, "too_close_to_tell": 1}, "on_each_pair's_order": {"agree": 1, "disagree": 0}, "mean_difference": -0.005, "mean_absolute_difference_as_percent_of_the_mean_size": 0.6, "mean_absolute_difference_in_changes_between_members_as_percent_of_their_mean_size": 0.6}}}, {"quantity": "the top's height over the separated reactants, with the site neutral, any molecule in the gas and any carrier at the band edge of the material that each member names, in eV", "methods_and_checks": ["Plane-wave PAW DFT, with waves that fade out about a cutoff of 510 eV and end at 561, the one k-point (¼, ¼, ¼) and 0.01 eV of Gaussian smearing. A learned potential proposed each route, and r²SCAN and HSE06 each relaxed its ends and its elastic band, unless a member's note says otherwise. The other hybrids are single points on HSE06's path, and the other functionals on r²SCAN's. Each member has its own lowest route, so the partner atoms can differ, as well as what the series changes. A route has a start and an end. Each is this route's own local minimum, with the reactants or the products side by side, and their lowest form can lie well under it. Against 10 measured activation energies of H₂'s reaction with dangling bonds and of the H's loss, with zero-point terms, HSE06 was 0.35 eV off on average (16% of their size). That missed our marks, but beat predicting no change between like cases. The others' mean misses were: HISS 0.36 eV (17%), r²SCAN 0.39 eV (18%). At the Si and Ge of a channel, its barriers counted from H₂ in the gas were on average 0.33 eV too low (21%), and its energies to free an H atom 0.48 eV too high (18%). Some of the measured barriers count from H₂ dissolved in the oxide, which could move that first error by 0.1 eV (6%) either way. Those are all in Si, SiGe, SiC or SiO₂, and no other material's, passivant's or step's energy was checked."], "members": [{"member": "0%: a dangling bond on Si, backed by three N, with GaN"}, {"member": "25%: a dangling bond on Si, backed by three N, with Al₀.₂₅Ga₀.₇₅N", "note": "In r²SCAN another route's end, with the products placed otherwise, lies 1.72 eV under this one's, so the barrier from there is that much higher.", "HSE06": 2.81, "HISS": 2.97, "r²SCAN": 2.74, "r²SCAN+rVV10": 2.62, "RPBE": 2.98}]}]}